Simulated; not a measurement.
{"material": "amorphous C₃₈H₃₃Si₂₉ at 2.379 g/cm³", "family": "covalent amorphous films", "design": {"base": "C", "second": "Si", "second_percent": 29, "third": "H", "third_percent": 33, "fourth": null, "fourth_percent": 0, "packing": 102}, "nominal_atomic_percent": {"C": 38.0, "H": 33.0, "Si": 29.0}, "method": "One cell of this glass, which learned potentials quenched from the melt and DFT then relaxed. One cell's values scatter about the glass's. Springs hindered gas molecules from forming while it was hot, and where there is Si they also hinder any O from bonding to C or H. The density is an input. So fast a quench leaves far more dangling bonds than a real film has, and the composition may really crystallise or unmix. VASP then calculated the cells in r²SCAN+rVV10 at one k-point, without spin. A cell counts as relaxed if no force is over 0.15 eV/Å. A learned potential proposes how the ions follow a strain or a field, and directions in which it slides are pinned. That can leave one cell's modulus a fifth too high. The moduli are Voigt's averages, an upper bound. Neighbours are counted within 0.4 Å of the sum of their covalent radii but not across four-membered rings, and their means are over the atoms other than hydrogen. The mean bond length averages each kind of bond's median, and leaves out bonds to hydrogen. The formation energy is from the elements' crystals and molecules, whose runs had their own cutoff and k-meshes, with no correction. The electrons' responses are plain r²SCAN's. The spectrum is of independent electrons on a finer mesh, with the empty bands raised by HSE06's shift. The index is at 633 nm, from ε∞ in a finite field, with that spectrum's dispersion. A defect's absorption can pull a cell's index below √ε∞.", "check_against_measurements": {"summary": "Against measurements on deposited films, at their measured densities, this method's mean error, and its root-mean-square error in a change, were: Young's modulus 15% high and 31% (9 cases, and 4 with no value); index 31% high and 76% (10 cases, and 7 with no value); dielectric constant κ 4% low and 23% (13 cases, and 1 with no value). Over amorphous materials of all sorts, they were 1% high and 2% for 50 bond lengths, and 1% high and 13% for 53 coordination numbers. The index did no better than predicting no change. No formation energy or thermal conductivity was compared.", "properties": {"Young's modulus": {"bar": "missed, with an error in a change of 31%, against a bar of 22% and 143% for predicting no change", "least_change_taken_as_resolved": "37%"}, "dielectric constant κ": {"bar": "missed, with an error in a change of 23%, against a bar of 15% and 40% for predicting no change", "least_change_taken_as_resolved": "27%"}, "mean bond length": {"bar": "missed, with an error in a change of 2.7% among films, against a bar of 2% and 22% for predicting no change", "least_change_taken_as_resolved": "4%"}, "mean coordination number": {"bar": "missed, with an error in a change of 13% (15% among films), against a bar of 10% and 69% for predicting no change", "least_change_taken_as_resolved": "17%"}}, "failed": {"refractive index": "an error in a change of 76%, against a bar of 3.5% and 18% for predicting no change"}}, "atoms_in_the_cell": {"C": 49, "H": 42, "Si": 37}, "density_g_per_cm3": 2.379, "youngs_modulus_gpa": 172.157, "mean_coordination": 3.965, "mean_bond_length_angstrom": 1.87, "formation_energy_ev_per_atom": 0.097, "pressure_gpa": 1.777, "bulk_modulus_gpa": 111.322, "shear_modulus_gpa": 69.292, "failures": [], "structure_from_the_learned_potential": {"cubic_cell_side_angstrom": 10.524, "positions_angstrom": {"C": [[5.42, 10.222, 6.66], [5.125, 1.513, 9.047], [5.423, 0.905, 3.711], [9.411, 5.164, 4.227], [0.525, 1.295, 2.693], [0.415, 5.09, 9.593], [3.419, 5.611, 10.36], [4.499, 6.737, 10.219], [6.507, 5.331, 4.089], [2.511, 8.563, 1.188], [6.593, 1.419, 0.97], [8.363, 2.473, 3.957], [1.682, 4.092, 1.827], [7.382, 7.426, 6.052], [4.041, 9.633, 9.406], [2.903, 10.044, 4.752], [3.828, 5.479, 5.23], [10.255, 2.88, 7.71], [4.679, 7.18, 7.393], [2.732, 1.334, 7.261], [8.092, 3.735, 9.949], [0.336, 6.483, 6.948], [2.451, 2.835, 9.777], [5.177, 8.208, 4.54], [7.998, 0.731, 8.71], [7.146, 6.158, 1.693], [2.01, 7.691, 4.07], [0.216, 9.656, 5.746], [7.095, 4.079, 6.303], [1.408, 7.461, 0.999], [0.631, 10.286, 9.009], [4.803, 3.711, 2.127], [8.019, 10.213, 2.755], [7.911, 6.288, 8.862], [7.978, 0.31, 5.561], [0.676, 10.302, 2.568], [7.597, 7.375, 2.542], [4.144, 6.399, 2.438], [8.727, 8.981, 0.234], [2.774, 2.601, 4.389], [0.441, 0.669, 5.872], [5.542, 9.148, 1.05], [1.659, 7.29, 7.102], [5.503, 5.945, 7.738], [5.325, 9.702, 10.218], [7.083, 2.85, 7.248], [2.274, 4.434, 7.121], [2.129, 7.395, 8.509], [6.49, 4.077, 9.979]], "H": [[10.016, 2.872, 6.621], [0.065, 6.398, 5.902], [9.359, 6.203, 4.54], [0.417, 7.911, 0.944], [8.353, 3.177, 0.329], [9.556, 9.16, 0.922], [9.282, 5.967, 0.712], [2.267, 1.773, 9.908], [4.036, 0.737, 1.374], [4.436, 3.592, 7.954], [8.688, 7.317, 2.667], [10.353, 9.837, 3.061], [0.031, 1.531, 3.63], [1.329, 4.86, 4.585], [7.119, 6.46, 0.648], [0.85, 9.443, 8.329], [8.268, 8.032, 6.235], [10.303, 4.717, 4.638], [7.894, 5.37, 1.76], [0.532, 10.069, 1.514], [8.929, 2.667, 3.04], [10.045, 7.013, 7.446], [4.977, 5.055, 7.413], [8.125, 7.351, 8.764], [8.76, 0.238, 2.175], [0.976, 4.724, 2.37], [2.3, 0.6, 0.527], [8.609, 9.575, 3.418], [10.35, 1.629, 1.926], [7.591, 1.463, 1.397], [10.148, 9.407, 4.862], [1.36, 6.781, 1.851], [3.314, 3.014, 10.422], [3.535, 4.874, 9.566], [9.05, 8.875, 8.123], [8.872, 7.938, 10.473], [2.959, 1.817, 1.852], [1.331, 6.879, 3.808], [10.474, 2.661, 0.213], [10.117, 9.298, 6.563], [4.437, 1.62, 9.887], [9.526, 5.159, 3.139]], "Si": [[2.272, 1.106, 5.428], [6.497, 0.589, 9.816], [8.506, 2.569, 8.467], [5.888, 3.097, 0.873], [1.976, 2.461, 2.698], [5.689, 5.388, 2.514], [5.703, 8.321, 6.371], [2.296, 9.869, 10.306], [4.738, 10.041, 4.822], [3.861, 7.854, 8.87], [5.339, 0.363, 1.908], [4.625, 2.65, 3.866], [4.244, 7.773, 1.209], [7.242, 5.857, 7.108], [0.828, 1.157, 7.686], [6.093, 5.894, 9.487], [1.024, 3.674, 0.102], [2.469, 4.246, 5.245], [7.368, 8.94, 1.57], [4.215, 0.319, 7.945], [5.811, 3.064, 8.523], [5.435, 4.432, 5.223], [9.234, 9.899, 9.176], [7.906, 4.184, 4.62], [9.11, 5.344, 9.917], [1.675, 6.426, 9.957], [3.78, 6.975, 4.118], [1.783, 8.636, 5.628], [2.156, 9.253, 3.043], [0.578, 4.702, 7.797], [6.782, 7.195, 4.271], [3.362, 4.926, 1.576], [9.328, 1.367, 5.263], [2.908, 3.007, 7.992], [7.051, 0.775, 6.955], [7.287, 0.88, 3.979], [3.162, 6.177, 6.834]]}}, "structure_relaxed_by_dft": {"cubic_cell_side_angstrom": 10.524, "positions_angstrom": {"C": [[5.411, 10.255, 6.652], [5.1, 1.529, 9.047], [5.384, 0.913, 3.683], [9.442, 5.137, 4.202], [0.508, 1.256, 2.646], [0.425, 5.093, 9.606], [3.442, 5.594, 10.372], [4.502, 6.739, 10.228], [6.5, 5.347, 4.112], [2.535, 8.566, 1.186], [6.584, 1.407, 0.97], [8.356, 2.512, 3.864], [1.679, 4.069, 1.831], [7.404, 7.451, 6.068], [4.006, 9.637, 9.396], [2.89, 10.032, 4.776], [3.847, 5.486, 5.262], [10.236, 2.913, 7.69], [4.706, 7.209, 7.398], [2.717, 1.341, 7.257], [8.091, 3.744, 9.962], [0.311, 6.495, 6.949], [2.489, 2.835, 9.788], [5.189, 8.215, 4.548], [7.985, 0.737, 8.71], [7.181, 6.146, 1.718], [2.011, 7.681, 4.085], [0.169, 9.691, 5.719], [7.08, 4.063, 6.298], [1.441, 7.445, 1.031], [0.612, 10.293, 9.005], [4.809, 3.696, 2.165], [8.021, 10.198, 2.794], [7.906, 6.303, 8.872], [7.953, 0.433, 5.548], [0.66, 10.255, 2.551], [7.653, 7.349, 2.577], [4.141, 6.4, 2.448], [8.739, 8.976, 0.255], [2.755, 2.613, 4.397], [0.407, 0.711, 5.857], [5.575, 9.118, 1.102], [1.657, 7.289, 7.052], [5.495, 5.943, 7.738], [5.391, 9.652, 10.171], [7.051, 2.858, 7.268], [2.28, 4.433, 7.126], [2.147, 7.376, 8.503], [6.497, 4.091, 9.995]], "H": [[10.008, 2.907, 6.595], [10.519, 6.412, 5.912], [9.428, 6.187, 4.492], [0.429, 7.864, 1.045], [8.366, 3.183, 0.344], [9.576, 9.152, 0.939], [9.285, 5.993, 0.732], [2.335, 1.766, 9.947], [4.028, 0.726, 1.264], [4.443, 3.625, 7.896], [8.745, 7.291, 2.718], [10.324, 9.789, 3.022], [10.45, 1.506, 3.532], [1.324, 4.906, 4.596], [7.157, 6.47, 0.676], [0.834, 9.453, 8.314], [8.311, 8.028, 6.257], [10.319, 4.659, 4.623], [7.913, 5.337, 1.77], [0.546, 10.011, 1.494], [8.871, 2.723, 2.915], [10.054, 7.036, 7.496], [4.969, 5.047, 7.418], [8.127, 7.366, 8.741], [8.779, 0.222, 2.234], [0.985, 4.714, 2.38], [2.231, 0.601, 0.546], [8.576, 9.568, 3.499], [10.388, 1.587, 1.823], [7.583, 1.404, 1.401], [10.12, 9.446, 4.821], [1.464, 6.737, 1.866], [3.35, 3.062, 10.417], [3.567, 4.872, 9.564], [9.028, 8.869, 8.133], [8.88, 7.933, 10.47], [2.983, 1.793, 1.88], [1.344, 6.856, 3.82], [10.495, 2.627, 0.166], [10.05, 9.345, 6.532], [4.445, 1.571, 9.923], [9.544, 5.094, 3.109]], "Si": [[2.26, 1.118, 5.429], [6.459, 0.557, 9.812], [8.494, 2.57, 8.474], [5.925, 3.087, 0.907], [1.965, 2.434, 2.703], [5.688, 5.392, 2.521], [5.716, 8.352, 6.392], [2.307, 9.88, 10.29], [4.739, 10.053, 4.817], [3.868, 7.877, 8.87], [5.305, 0.316, 1.855], [4.616, 2.642, 3.875], [4.274, 7.781, 1.208], [7.235, 5.869, 7.107], [0.807, 1.167, 7.686], [6.078, 5.915, 9.5], [1.04, 3.668, 0.091], [2.467, 4.275, 5.247], [7.383, 8.914, 1.598], [4.197, 0.31, 7.965], [5.781, 3.079, 8.555], [5.43, 4.444, 5.249], [9.211, 9.901, 9.189], [7.905, 4.197, 4.603], [9.118, 5.358, 9.931], [1.705, 6.435, 9.958], [3.795, 6.98, 4.136], [1.738, 8.64, 5.637], [2.159, 9.235, 3.04], [0.581, 4.717, 7.799], [6.795, 7.205, 4.292], [3.377, 4.916, 1.592], [9.317, 1.444, 5.219], [2.916, 2.999, 7.997], [7.022, 0.804, 6.973], [7.243, 0.923, 3.948], [3.15, 6.193, 6.892]]}}, "run_times": ["melt and quenches on learned NEPs in LAMMPS, and an anneal on PET-MAD-S 1.6, 6 runs (127 to 132 atoms): 7,314 to 7,699 s each on 4 vCPUs (AMD EPYC).", "r²SCAN+rVV10 relaxation in VASP, 6 runs (127 to 132 atoms): 287 to 860 s each on 16 vCPUs (AMD EPYC).", "r²SCAN response to a field in VASP, with no result: 118 s on 16 vCPUs (AMD EPYC).", "r²SCAN+rVV10 elastic constants in VASP, 6 runs (127 to 132 atoms): 665 to 1,315 s each on 16 vCPUs (AMD EPYC, Intel Xeon).", "HSE06 levels in VASP, 4 runs (127 to 132 atoms): 69 to 365 s each on 16 vCPUs (Intel Xeon).", "r²SCAN optical spectrum in VASP, 4 runs (127 to 132 atoms): 263 to 698 s each on 16 vCPUs (AMD EPYC, Intel Xeon).", "r²SCAN response to a field in VASP, 3 runs (127 to 132 atoms): 691 to 896 s each on 16 vCPUs (AMD EPYC, Intel Xeon).", "r²SCAN+rVV10 force constants in VASP, 3 runs (127 to 132 atoms): 355 to 555 s each on 16 vCPUs (AMD EPYC, Intel Xeon)."]}